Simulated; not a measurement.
{"material": "amorphous SiO₂/largely crystalline HfO₂ with an oxide layer of 75% Gd and 25% Ca", "family": "dipole layers between amorphous silica and largely crystalline hafnia", "design": {"dopant": "Gd", "codopant": "Ca", "share": 25}, "added_cations_1e14_per_cm2": {"Ca": 1.81, "Gd": 5.44}, "method": "Learned potentials made this structure. NEP89 quenched the two films, and PET-MAD relaxed them, and then, with every mass set to 25 u, melted the middle of the stack at 5000 K, held it at 3200 K for 4.5 ps, cooled it to 1400 K in 9 ps and then to 100 K, and relaxed it. r²SCAN in VASP at 420 eV (PAW, Γ point, dipole correction) then relaxed it for up to 12 steps, towards 0.12 eV/Å. Atoms tagged 0 stayed where the potentials put them, and those tagged 2 moved as one body. A threshold shift is the vacuum step of a blank, which is the same stack with a layer of HfO₂, less this stack's. The learned potential is poor for open 4f shells, so it melted Y in place of Gd, and only the DFT relaxation tells the two apart. There Gd is trivalent, with its 4f electrons held in the core, so their levels are left out of the gap. Our DFT code has no PAW file of Eu, Gd or Yb with 4f in the core, so VASP calculated these cells. The undoped ones are our DFT code's.", "check_against_measurements": "This method missed its check: for six elements, differences between mean shifts were 0.32 V off, where 0.25 was allowed and predicting no change gives 0.44. That supports a large change's direction, and not its size. The other quantities are unchecked. No measured shift was compared for Ca. Measured with Gd alone, in other stacks: about −0.35 V from a cap of unknown dose, though +0.11 V without the gate's silicon overlayer (Caraveo-Frescas et al., Applied Physics Letters, 2012).", "limits": "There is no silicon channel, gate metal or fixed charge, and the layer was put at the interface by hand. The potentials have no explicit long-range electrostatics. PET-MAD's energies favour large dipoles more than r²SCAN's do, so it probably exaggerates differences between layers. The slab's free faces can set its gap. The melt's height is fixed by an assumed volume for each oxide, which the added thickness mostly repeats.", "note": "This is one small glass. Its step scatters from glass to glass by 0.6 to 1.2 V, depending on the layer, so only the mean of many is a prediction. A state's shares are of its weight inside VASP's PAW spheres, and another division would give other shares.", "zero_of_the_shifts": "The blank only adds HfO₂ to HfO₂, which should shift nothing, yet its vacuum step lies 0.26 ± 0.05 V from that of the stack with no layer, for an unknown cause. So the zero of these shifts is unsure by about that much, and those from the blank were mostly more negative than the measured ones.", "threshold_shift_of_all_cells_V": {"mean": -0.67, "standard_error": 0.079, "cells": 127, "mean_from_the_stack_with_no_layer": -0.409}, "r2SCAN": {"vacuum_step_hafnia_less_silica_eV": 0.057, "slab_gap_eV": 2.671, "highest_filled_state_shares": {"Si": 0.0, "O": 0.84, "Hf": 0.12, "Gd": 0.03, "Ca": 0.0}, "lowest_empty_state_shares": {"Si": 0.34, "O": 0.58, "Hf": 0.0, "Gd": 0.07, "Ca": 0.0}, "threshold_shift_V": -1.45, "largest_force_left_eV_per_angstrom": 0.206, "dopants": {"Ca": {"effective_coordination_number": 3.8, "oxygen_bond_angstrom": 2.294, "share_of_its_oxygens_on_Si": 0.5, "share_of_its_oxygens_on_Hf": 0.5}, "Gd": {"effective_coordination_number": 5.16, "oxygen_bond_angstrom": 2.285, "share_of_its_oxygens_on_Si": 0.34, "share_of_its_oxygens_on_Hf": 0.69}}, "Si_O_Si_bridges": 42, "oxygens_on_one_Si": 11, "O_O_bonds": 0}, "structure_from_the_learned_potentials": {"cell_angstrom": [10.5, 10.5, 29.0], "elements": "Si O O O O O O O O O Si Si O Si O O O O O Si O O Si Si Si O O Si O O O O O Si Si Si Si O O O Si O Si O O Si O Si O O O O O O O Si Si O O Si O Si Si O O Si O O O O O Si Hf Hf O Hf Hf O O O Hf O Hf O O O O O O O O O O O Hf Hf O O O O O O O O O O O Hf O O O Hf O Hf Hf O Hf O O Hf O Hf Hf O O Hf O O Hf O O Hf Hf O Hf O O O Hf O Hf O O Hf Gd Gd O O Ca O Ca Gd O Gd O Gd O O Gd O O O O", "tags": "0100100000001111101000011001101000111101010101101010101100100110000111101112121222122222222111221122211212211212121112121222111221112121111212211111111111111111111", "positions_angstrom": [[1.001, 0.464, 6.194], [0.595, 9.087, 9.795], [0.733, 9.462, 5.567], [10.414, 1.648, 5.852], [2.869, 7.665, 10.178], [9.079, 9.995, 8.531], [3.467, 5.588, 7.406], [7.79, 6.24, 5.206], [2.524, 7.428, 5.581], [0.857, 7.606, 7.519], [3.625, 1.691, 6.658], [9.263, 5.832, 5.788], [9.653, 2.64, 12.454], [7.283, 6.79, 14.388], [3.883, 6.774, 14.091], [7.237, 9.896, 15.995], [4.193, 5.663, 11.667], [1.061, 4.887, 7.755], [9.592, 10.435, 12.693], [0.24, 6.236, 8.148], [2.949, 3.075, 7.144], [9.174, 3.035, 7.885], [0.988, 7.881, 5.916], [4.774, 6.729, 12.792], [3.099, 4.63, 11.144], [4.939, 6.402, 5.258], [7.831, 2.153, 5.828], [10.252, 1.21, 11.954], [0.09, 6.196, 9.744], [4.55, 7.909, 7.338], [2.295, 9.757, 11.602], [6.599, 3.22, 7.885], [0.977, 0.293, 7.8], [2.572, 4.368, 8.018], [4.722, 2.191, 11.813], [0.022, 10.422, 9.087], [0.29, 6.026, 11.346], [7.543, 9.091, 10.37], [10.41, 6.859, 5.196], [4.753, 8.137, 11.972], [3.802, 6.824, 6.373], [4.903, 1.725, 10.232], [9.294, 2.764, 6.262], [7.928, 3.833, 10.31], [5.089, 1.95, 5.99], [4.44, 8.156, 10.394], [2.937, 4.329, 9.578], [7.906, 3.385, 8.863], [1.332, 1.426, 12.536], [3.947, 0.714, 7.891], [8.355, 7.967, 14.08], [9.305, 6.053, 7.413], [10.376, 1.034, 10.301], [6.349, 5.993, 7.368], [1.561, 5.005, 11.71], [2.569, 0.314, 12.785], [7.565, 9.588, 8.862], [6.233, 4.165, 5.431], [0.759, 7.536, 11.807], [6.339, 5.727, 5.761], [6.504, 0.295, 8.636], [4.97, 0.511, 9.152], [1.664, 8.518, 10.844], [2.498, 0.951, 5.746], [7.126, 8.416, 7.843], [6.422, 2.822, 6.298], [9.533, 4.225, 5.536], [9.466, 5.636, 12.104], [5.459, 7.162, 9.611], [3.414, 3.23, 11.852], [4.506, 9.649, 9.846], [5.906, 7.376, 8.073], [1.811, 2.898, 19.62], [8.888, 7.87, 19.399], [10.488, 6.765, 18.847], [8.79, 6.893, 23.375], [4.942, 7.475, 19.848], [1.786, 8.148, 21.791], [3.767, 1.573, 19.454], [1.79, 0.173, 21.986], [3.539, 9.56, 22.275], [5.289, 8.148, 21.793], [6.664, 8.466, 17.301], [0.042, 5.744, 23.799], [3.539, 2.937, 23.746], [8.789, 5.421, 21.989], [0.039, 8.183, 23.748], [5.288, 2.897, 21.79], [7.035, 2.936, 23.745], [7.038, 8.186, 23.75], [3.54, 0.496, 23.799], [3.227, 0.892, 16.743], [3.368, 6.445, 19.98], [4.063, 8.779, 16.743], [3.539, 4.308, 22.274], [0.039, 9.558, 22.277], [5.313, 6.836, 17.922], [8.673, 4.027, 17.667], [0.04, 2.935, 23.744], [7.038, 0.496, 23.804], [1.79, 2.898, 21.79], [5.814, 10.137, 18.252], [3.565, 3.949, 20.146], [3.54, 5.746, 23.802], [3.741, 9.116, 20.037], [8.788, 8.148, 21.793], [5.291, 0.172, 21.985], [2.217, 9.615, 16.061], [6.266, 7.224, 15.593], [5.288, 5.422, 21.986], [8.06, 7.004, 17.613], [7.039, 9.558, 22.279], [1.422, 3.052, 17.598], [1.791, 6.893, 23.373], [3.456, 3.515, 16.535], [2.631, 5.328, 16.975], [8.629, 3.168, 19.632], [8.788, 0.172, 21.99], [8.705, 1.748, 15.641], [5.29, 1.643, 23.373], [8.676, 9.494, 18.222], [8.789, 1.644, 23.374], [5.289, 6.893, 23.375], [7.038, 5.747, 23.799], [5.464, 3.024, 17.623], [5.292, 2.908, 19.647], [6.987, 4.322, 20.093], [0.04, 0.496, 23.8], [1.79, 1.645, 23.373], [1.866, 9.482, 18.19], [0.034, 3.89, 20.119], [3.847, 10.417, 18.361], [7.038, 4.309, 22.274], [2.811, 3.142, 14.781], [0.04, 4.309, 22.274], [7.066, 1.82, 19.564], [6.918, 8.12, 19.757], [0.998, 1.164, 19.702], [0.041, 10.461, 18.493], [1.792, 5.423, 21.983], [9.995, 2.887, 16.654], [3.535, 8.187, 23.745], [8.788, 2.897, 21.791], [3.845, 6.755, 16.134], [1.742, 7.733, 19.63], [7.871, 4.06, 12.654], [10.429, 9.18, 20.126], [4.042, 0.948, 12.621], [8.803, 8.354, 11.904], [4.848, 4.884, 15.931], [0.474, 6.059, 16.723], [7.209, 1.132, 17.428], [7.803, 5.278, 14.749], [6.777, 5.205, 16.919], [1.878, 7.628, 15.929], [9.061, 10.15, 14.938], [6.385, 6.407, 13.005], [9.344, 1.671, 18.299], [1.207, 3.517, 13.554], [0.083, 4.159, 15.25], [6.048, 2.859, 12.392], [0.256, 10.381, 16.349], [2.311, 10.116, 14.164]]}, "structure_after_r2SCAN": {"cell_angstrom": [10.5, 10.5, 29.0], "elements": "Si O O O O O O O O O Si Si O Si O O O O O Si O O Si Si Si O O Si O O O O O Si Si Si Si O O O Si O Si O O Si O Si O O O O O O O Si Si O O Si O Si Si O O Si O O O O O Si Hf Hf O Hf Hf O O O Hf O Hf O O O O O O O O O O O Hf Hf O O O O O O O O O O O Hf O O O Hf O Hf Hf O Hf O O Hf O Hf Hf O O Hf O O Hf O O Hf Hf O Hf O O O Hf O Hf O O Hf Gd Gd O O Ca O Ca Gd O Gd O Gd O O Gd O O O O", "tags": "0100100000001111101000011001101000111101010101101010101100100110000111101112121222122222222111221122211212211212121112121222111221112121111212211111111111111111111", "positions_angstrom": [[1.001, 0.464, 6.194], [0.595, 8.994, 9.742], [0.733, 9.462, 5.567], [10.414, 1.648, 5.852], [2.878, 7.579, 10.14], [9.079, 9.995, 8.531], [3.467, 5.588, 7.406], [7.79, 6.24, 5.206], [2.524, 7.428, 5.581], [0.857, 7.606, 7.519], [3.625, 1.691, 6.658], [9.263, 5.832, 5.788], [9.681, 2.443, 12.451], [7.341, 6.5, 14.349], [3.977, 6.393, 14.015], [7.36, 9.485, 15.966], [4.296, 5.502, 11.528], [1.061, 4.887, 7.755], [9.614, 10.205, 12.588], [0.24, 6.236, 8.148], [2.949, 3.075, 7.144], [9.174, 3.035, 7.885], [0.988, 7.881, 5.916], [4.851, 6.51, 12.714], [3.13, 4.499, 11.125], [4.939, 6.402, 5.258], [7.831, 2.153, 5.828], [10.291, 1.024, 11.959], [0.096, 6.157, 9.744], [4.55, 7.909, 7.338], [2.324, 9.686, 11.51], [6.599, 3.22, 7.885], [0.977, 0.293, 7.8], [2.572, 4.368, 8.018], [4.699, 2.051, 11.85], [0.042, 10.364, 9.084], [0.342, 5.935, 11.347], [7.524, 9.062, 10.356], [10.41, 6.859, 5.196], [4.764, 7.969, 11.975], [3.802, 6.824, 6.373], [4.851, 1.641, 10.254], [9.294, 2.764, 6.262], [7.926, 3.807, 10.317], [5.089, 1.95, 5.99], [4.44, 8.075, 10.398], [2.94, 4.214, 9.56], [7.906, 3.385, 8.863], [1.34, 1.229, 12.621], [3.947, 0.714, 7.891], [8.426, 7.653, 14.017], [9.305, 6.053, 7.413], [10.459, 0.955, 10.304], [6.349, 5.993, 7.368], [1.624, 4.936, 11.694], [2.581, 0.117, 12.808], [7.565, 9.588, 8.862], [6.233, 4.165, 5.431], [0.778, 7.463, 11.788], [6.339, 5.727, 5.761], [6.504, 0.295, 8.636], [4.957, 0.456, 9.157], [1.665, 8.435, 10.801], [2.498, 0.951, 5.746], [7.126, 8.416, 7.843], [6.422, 2.822, 6.298], [9.533, 4.225, 5.536], [9.535, 5.488, 12.1], [5.474, 7.107, 9.597], [3.398, 3.109, 11.883], [4.533, 9.566, 9.828], [5.906, 7.376, 8.073], [1.891, 2.248, 19.616], [8.947, 7.269, 19.441], [10.494, 6.134, 18.845], [8.844, 6.18, 23.341], [5.05, 6.925, 19.795], [1.841, 7.434, 21.757], [3.873, 0.961, 19.41], [1.844, -0.54, 21.952], [3.593, 8.846, 22.24], [5.343, 7.434, 21.759], [6.854, 8.057, 17.307], [0.096, 5.03, 23.765], [3.593, 2.224, 23.712], [8.844, 4.708, 21.955], [0.094, 7.47, 23.714], [5.342, 2.184, 21.755], [7.089, 2.222, 23.711], [7.093, 7.473, 23.716], [3.595, -0.217, 23.765], [3.174, 0.315, 16.746], [3.545, 5.817, 19.953], [4.027, 8.307, 16.647], [3.594, 3.595, 22.24], [0.094, 8.845, 22.243], [5.399, 6.451, 17.842], [8.653, 3.397, 17.67], [0.094, 2.222, 23.71], [7.092, -0.217, 23.77], [1.844, 2.185, 21.756], [5.829, 9.644, 18.116], [3.606, 3.312, 20.125], [3.594, 5.033, 23.768], [3.8, 8.499, 19.974], [8.843, 7.435, 21.759], [5.345, -0.541, 21.951], [2.229, 9.132, 15.972], [6.357, 6.901, 15.571], [5.342, 4.709, 21.952], [8.089, 6.433, 17.672], [7.093, 8.845, 22.245], [1.53, 2.617, 17.616], [1.845, 6.18, 23.339], [3.484, 3.194, 16.581], [2.677, 5.002, 17.013], [8.682, 2.523, 19.615], [8.842, -0.542, 21.956], [8.818, 1.349, 15.579], [5.344, 0.93, 23.339], [8.76, 8.837, 18.152], [8.843, 0.931, 23.34], [5.343, 6.18, 23.341], [7.092, 5.034, 23.765], [5.43, 2.589, 17.599], [5.336, 2.311, 19.636], [7.046, 3.67, 20.097], [0.094, -0.217, 23.766], [1.845, 0.932, 23.339], [1.877, 8.799, 18.09], [0.092, 3.19, 20.105], [3.848, 9.818, 18.31], [7.092, 3.596, 22.24], [2.801, 2.782, 14.845], [0.094, 3.596, 22.24], [7.095, 1.232, 19.457], [6.998, 7.696, 19.803], [1.176, 0.479, 19.556], [0.094, 9.821, 18.438], [1.846, 4.71, 21.949], [10.088, 2.388, 16.698], [3.59, 7.474, 23.711], [8.843, 2.184, 21.757], [3.884, 6.366, 16.061], [1.838, 7.037, 19.573], [7.923, 3.831, 12.664], [10.474, 8.555, 20.094], [4.037, 0.797, 12.652], [8.755, 8.124, 11.826], [4.864, 4.504, 15.892], [0.48, 5.661, 16.661], [7.172, 0.783, 17.274], [7.849, 4.979, 14.684], [6.832, 4.755, 16.904], [1.911, 7.148, 15.702], [9.179, 9.763, 14.867], [6.465, 6.208, 12.928], [9.434, 1.08, 18.262], [1.253, 3.347, 13.589], [0.085, 3.763, 15.344], [6.043, 2.676, 12.417], [0.308, 9.894, 16.327], [2.319, 9.769, 14.098]]}, "run_times": ["melt and quench of 2 cells with the learned potential PET-MAD, 64 runs (163 atoms): 2,271 to 5,568 s each on 4 vCPUs (AMD EPYC, Intel Xeon).", "r²SCAN relaxation in VASP, 127 runs (163 atoms): 936 to 10,244 s each on 16 vCPUs (AMD EPYC, Intel Xeon).", "HSE06 single point in VASP, 4 runs (163 atoms): 1,462 to 2,427 s each on 16 vCPUs (AMD EPYC, Intel Xeon)."]}